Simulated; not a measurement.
{"formula": "FeNb2Se4", "space_group": "C2/m", "property": "magnetic ground state among collinear orders", "method": {"name": "r²SCAN", "program": "dft", "known_error": "On metals of V to Ni other than oxides and halides in our tests, it told rightly whether a magnet has a net moment or is an antiferromagnet in 82 of 96, made strong magnets' net moments 14% too large on average, and gave moments to 13 of 22 that have no magnetic order. Its competing phases and elements may have used any of our builds. Put on one zero, their energies agreed within 0.13 meV per atom in nine of ten, but about one magnetic run in fifty ended in another state."}, "notes": ["The moments are spins alone, and a site's is that within a sphere whose radius is about 0.4 of its atom's shortest bond.", "A label such as Se2 counts that element's sites, in the structure's order.", "Plain r²SCAN's moments in the antiferromagnetic metals that we tested were about right where the measured ones are large, but 1 to 2 μB too high where those are about 2 μB or less. Plain r²SCAN also gives moments, small or large, to many metals that have no magnetic order.", "Without a U, r²SCAN can turn an insulating sulfide or selenide with moments into a metal, as r²SCAN did GaV₄S₈ in our tests, though most such metals had no gap in HSE06 either.", "r²SCAN puts the magnetic metals Cr, Fe and Co too low in energy beside many of their compounds, so this crystal's energy above the hull may be too high."], "caution": "Some of these results are doubtful; see the notes after them.", "structure": {"cell": {"a": 13.887, "b": 3.508, "c": 6.327, "beta": 116.1}, "sites": [["Fe", "2a", 0, 0, 0], ["Nb", "4i", 0.2554, 0, 0.3161], ["Se", "4i", 0.1026, 0, 0.4428], ["Se", "4i", 0.3627, 0, 0.0251]], "relaxed_in": "r²SCAN", "starting_structure": "a calculated one from the Alexandria database"}, "values": {"magnetic_order": "antiferromagnetic", "kind_of_order_is_decided_in_this_method": true, "net_moment_μB_per_formula_unit": 0.0, "site_moments_μB": {"Fe": [3.24, -3.24], "Nb": [0.11, -0.11], "Se2": [0.05, -0.05]}, "list_of_orders": [{"order": "the ground state's order (spins opposed in none of the Fe–Fe pairs at 3.52 Å, all at 6.35 Å and all at 7.14 Å)", "energy_meV_per_magnetic_atom": -46}, {"order": "spins opposed in none of the Fe–Fe pairs at 3.52 Å, half at 6.35 Å and all at 7.14 Å", "energy_meV_per_magnetic_atom": -38}, {"order": "spins opposed in none of the Fe–Fe pairs at 3.52 Å, none at 6.35 Å and all at 7.14 Å", "energy_meV_per_magnetic_atom": -37}, {"order": "spins opposed in half of the Fe–Fe pairs at 3.52 Å, all at 6.35 Å and 1/4 at 7.14 Å", "energy_meV_per_magnetic_atom": -36}, {"order": "spins opposed in all of the Fe–Fe pairs at 3.52 Å, all at 6.35 Å and half at 7.14 Å", "energy_meV_per_magnetic_atom": -30}, {"order": "parallel spins", "energy_meV_per_magnetic_atom": 0}]}, "ground_state": {"method": "r²SCAN", "program": "dft", "energy_above_hull_meV_per_atom": 62}, "notes_on_the_results": {"notes": ["By their coarse meshes of k-points, the list's energies can be several meV off.", "Spins are parallel out to 3.51 Å, and opposed in all of the Fe–Fe pairs at 6.33 Å and in none at 7.02 Å.", "This is the lowest state found from 12 collinear starts. The list's distances and energies, per Fe, are from rougher runs with fewer k-points, on the structure relaxed from parallel spins. With the two compared states relaxed and with the full k-points, this state lies 68 meV per Fe below parallel spins. The list leaves out further states, from −32 up."]}}